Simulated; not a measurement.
{"formula": "V5F11", "space_group": "P2_1/c", "property": "relaxed structure and formation energy", "method": {"name": "r²SCAN+U (U = 1 eV on V)", "program": "dft", "known_error": "On oxides and halides with a U in our tests, it missed measured formation enthalpies by 0.03 eV per atom and volumes by 1% on average. Its competing phases and elements may have used any of our builds. Put on one zero, their energies agreed within 0.13 meV per atom in nine of ten, but about one magnetic run in fifty ended in another state."}, "notes": ["A learned potential took the relaxation's first steps, and DFT finished it. No distortion of lower symmetry was looked for, except any that an order of spins or orbitals brings, so the crystal may be unstable against one.", "The hull is built from a list of measured and predicted phases of these elements, in the same method. Most of those were relaxed by a learned potential and then loosely by DFT, which in a few left the potential's cell as it was.", "The energies of the metals with a U, and of O₂, F₂ and Cl₂, each have a shift that is fitted to measured formation enthalpies.", "In our tests on fluorides of Cr and Co, the method favoured the metal's higher valence by about 0.2 eV per metal atom, which bears on the energy above the hull.", "A label such as V1 counts that element's sites, in the structure's order.", "The formation energy is relative to V's fitted energy and F₂'s fitted energy.", "In our tests on five chlorides and bromides, the gap in r²SCAN with a U was up to 1.5 eV too narrow. We have tested no fluoride, whose gap may be several eV too narrow.", "r²SCAN+U can choose the wrong magnetic order, or give one to a crystal that really has none."], "caution": "Some of these results are doubtful; see the notes after them.", "structure": {"cell": {"a": 7.908, "b": 14.324, "c": 10.61, "beta": 129.71}, "sites": [["V", "4e", 0.0109, 0.1709, 0.0754], ["V", "4e", 0.0374, 0.0043, 0.7639], ["V", "4e", 0.2402, 0.1669, 0.4566], ["V", "4e", 0.2429, 0.677, 0.7975], ["V", "4e", 0.4964, 0.163, 0.844], ["F", "4e", -0.008, 0.5962, 0.5972], ["F", "4e", -0.0044, 0.742, 0.2567], ["F", "4e", 0.0116, 0.5827, 0.1126], ["F", "4e", 0.1936, 0.5806, 0.908], ["F", "4e", 0.2019, 0.0823, 0.2767], ["F", "4e", 0.2291, 0.5832, 0.4606], ["F", "4e", 0.2576, 0.2408, 0.6344], ["F", "4e", 0.2572, 0.7423, 0.6278], ["F", "4e", 0.276, 0.0741, 0.8129], ["F", "4e", 0.4939, 0.2504, 0.5006], ["F", "4e", 0.5066, 0.1011, 0.6705]], "relaxed_in": "r²SCAN+U (U = 1 eV on V)", "before_relaxation": {"source": "a calculated one from the Materials Project", "space_group": "P2_1/c", "cell": {"a": 8.118, "b": 14.599, "c": 10.855, "beta": 129.26}, "sites": [["V", "4e", 0.0062, 0.1715, 0.0744], ["V", "4e", 0.0355, 0.0041, 0.7648], ["V", "4e", 0.2313, 0.1682, 0.4526], ["V", "4e", 0.2518, 0.676, 0.8031], ["V", "4e", 0.4889, 0.1623, 0.8418], ["F", "4e", 0.0018, 0.5954, 0.6022], ["F", "4e", 0.0037, 0.7424, 0.2593], ["F", "4e", 0.0181, 0.5815, 0.1193], ["F", "4e", 0.1901, 0.5791, 0.9082], ["F", "4e", 0.1961, 0.0825, 0.2732], ["F", "4e", 0.2307, 0.5831, 0.4602], ["F", "4e", 0.2471, 0.2396, 0.6309], ["F", "4e", 0.2608, 0.7392, 0.6284], ["F", "4e", 0.2726, 0.0725, 0.8159], ["F", "4e", 0.4871, 0.2499, 0.4977], ["F", "4e", 0.4937, 0.1034, 0.6637]]}}, "values": {"formation_energy_eV_per_atom": -2.962, "energy_above_hull_meV_per_atom": 84, "band_gap_eV": 0.33, "gap_is_direct": true, "least_direct_gap_eV": 0.33, "density_g_per_cm3": 3.33, "volume_Å3_per_atom": 14.45, "magnetic_order": "antiferromagnetic", "kind_of_order_is_decided_in_this_method": true, "net_moment_μB_per_formula_unit": 0.0, "dimensions_of_bonding": 3, "is_polar": false, "nearest_neighbours_Å": {"V–F": 1.89}, "neighbours": {"V1, V3, V4 and V5": "6 F at 2.00 to 2.14 Å [VF₆ octahedron, angles 78 to 102°]", "V2": "6 F at 1.89 to 2.10 Å [VF₆ octahedron, uneven bonds, angles 80 to 98°]", "F1, F2, F5, F6, F7, F8, F10 and F11": "3 V at 2.05 to 2.14 Å", "F3 and F4": "2 V at 1.90 to 2.02 Å (104 to 105° apart)", "F9": "2 V at 1.89 and 2.01 Å (172° apart)"}, "shortest_distances_of_other_pairs_Å": {"V–V": 3.09}, "lowest_mixture_of_other_formulas": [{"formula": "VF2", "space_group": "P4_2/mnm", "share_of_atoms": 0.75, "formation_energy_eV_per_atom": -2.998, "structure_is_from": "the Materials Project"}, {"formula": "VF3", "space_group": "R-3c", "share_of_atoms": 0.25, "formation_energy_eV_per_atom": -3.192}], "energy_above_that_mixture_meV_per_atom": 84}, "notes_on_the_results": {"notes": ["Through its 6 F, each V shares edges with 3 to 4 V, and corners with 3 to 5 V (V–F–V 122 to 172°).", "No other structure of this formula was found to lie lower.", "Occupations of the d shells' natural orbitals, out of 1 for each spin, with U = 1 eV on V: V1, majority 0.99 × 3, 0.11 × 2 and minority 0.10, 0.09, 0.04, 0.03 × 2; V2, majority 0.99 × 2, 0.31, 0.19, 0.17 and minority 0.16, 0.15, 0.07, 0.06 × 2; V3, majority 0.99 × 2, 0.96, 0.12, 0.11 and minority 0.10, 0.09, 0.04, 0.03 × 2; V4, majority 0.99 × 2, 0.93, 0.12, 0.11 and minority 0.10 × 2, 0.04 × 2, 0.03. Other sites are left out.", "The electrons with a U may settle in several states, and this is the lowest that a search found in this cell.", "The band gap is direct, at the zone-boundary point k = (0.5, 0, 0). The valence bands are as high at the zone-boundary point k = (0, 0, 0.5), to within 0.01 eV. Here k is in the reciprocal axes of the conventional cell."]}, "run_times": {"relaxation_and_ground_state": ["The learned potential PET-OMat, first guess at the structure, which DFT may not use (64 atoms): 14 s on 4 vCPUs (Intel Xeon).", "r²SCAN+U single point, 79 runs: from 26 s (64 atoms, 8 k-points, spin-polarised, light settings) to 24 min (128 atoms, 12 k-points, spin-polarised, light settings) on 16 vCPUs, summing to 3.8 h.", "r²SCAN+U search for the lowest filling of the orbitals, 2 runs (64 atoms, 4 k-points, spin-polarised, light settings): 75 s to 65 min each on 16 vCPUs (Intel Xeon).", "r²SCAN+U relaxation, 6 runs (spin-polarised): from 2.4 min (64 atoms, 20 k-points, 6 steps) to 26 min (128 atoms, 12 k-points, 13 steps) on 16 vCPUs (Intel Xeon), summing to 57 min.", "r²SCAN+U single point with band energies, 2 runs (64 atoms, 48 k-points, spin-polarised): 3.5 min (bands at 43 k-points) and 3.5 min (bands at 87 k-points) on 16 vCPUs.", "Together these used 95 vCPU-hours."]}}